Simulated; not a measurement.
{"formula": "Sr2MnScO6", "space_group": "Fm-3m", "property": "Bader charges", "method": {"name": "r²SCAN+U (U = 1.7 eV on Mn), with Bader's analysis of the density", "program": "our DFT code", "known_error": "In our tests on over 100 crystals, our DFT code's and VASP's mean charges of an element differed by 0.01 e in the median, and by about 0.3 e at most, in perchlorates, where our DFT code's match a calculation with all the electrons."}, "notes": ["A Bader charge is not an oxidation state: in a salt it's usually smaller, and in an alloy it also counts how the atoms share the space.", "Our own script averages the atoms' charges, and gives any maximum of the density on a bond between two like atoms of a non-metal or metalloid to those atoms.", "Electrons between the atoms, as in an electride, count as an atom's unless the density has a maximum there.", "The remaining notes are on the crystal's structure and ground state.", "r²SCAN+U can choose the wrong magnetic order, or give one to a crystal that really has none."], "caution": "The crystal's structure or ground state is in some doubt; see the notes after the results.", "values": {"mean_charges_e": {"Sr": 1.63, "Mn": 2.04, "Sc": 2.06, "O": -1.23}, "mean_basin_volumes_Å3": {"Sr": 15.9, "Mn": 6.3, "Sc": 7.8, "O": 12.7}}, "structure": {"cell": {"a": 7.88}, "sites": [["Sr", "8c", 0.25, 0.25, 0.25], ["Mn", "4a", 0, 0, 0], ["Sc", "4b", 0.5, 0.5, 0.5], ["O", "24e", 0.2388, 0, 0]], "relaxed_in": "r²SCAN+U (U = 1.7 eV on Mn)", "starting_structure": "a calculated one from the Alexandria database"}, "ground_state": {"method": "r²SCAN+U", "program": "our DFT code", "energy_above_hull_meV_per_atom": 22, "magnetic_order": "ferromagnetic"}, "notes_on_the_results": {"notes": ["The remaining notes are on the crystal's structure and ground state.", "The Mn ions lie on a symmetry axis and, by a rough count from the net moment, may have their d level partly filled. Uniform strains that split it led to no clearly lower state, but no run started from a Jahn–Teller distortion that alternates from ion to ion. So r²SCAN+U could have missed a gap that needs such a distortion, or an order of the orbitals or charges.", "The crystal comes out as a metal with its U, which suits insulators: a U favours moments, and an order of charges or orbitals that would open a gap can be missed."]}, "run_times": {"this_property": ["Our DFT code, r²SCAN+U single point with Bader charges (10 atoms, 1,024 k-points, spin-polarised): 36 s on 4 vCPUs (AMD EPYC)."]}}